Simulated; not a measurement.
{"formula": "GeSi7O16", "space_group": "P3_121", "property": "shifts of the vibrations at Γ with pressure", "method": {"name": "harmonic modes at Γ, from force constants by perturbation theory in r²SCAN, in cells with 2% less and more volume, with the shape and atoms relaxed", "program": "The DFT code, with our own scripts for the modes and their slopes", "known_error": "In our tests on 14 insulators without moments, half of 62 measured slopes, all under 10 cm⁻¹ per GPa, were met within 0.4, and nine in ten within 1.1."}, "notes": ["A Grüneisen parameter is −d ln ν/d ln V, and a slope is that times the frequency over the bulk modulus, both at zero pressure and 0 K.", "In our tests, two codes' Grüneisen parameters differed by up to 0.15 for lines above 170 cm⁻¹, and mostly by up to 0.4 for those from 90 to 150, and none under 90 was compared. For a line near 90 cm⁻¹ that pressure softens fast, they were −5.9 and −4.4.", "Polar modes are taken at their transverse frequencies.", "The remaining notes are on the crystal's structure and ground state.", "The gap in r²SCAN is typically 20 to 30% too narrow, by our tests."], "structure": {"cell": {"a": 9.863, "c": 10.869}, "sites": [["Ge", "3a", 0.2342, 0, "1/3"], ["Si", "3a", 0.7353, 0, "1/3"], ["Si", "3b", 0.236, 0, "5/6"], ["Si", "3b", 0.7286, 0, "5/6"], ["Si", "6c", 0.2319, 0.5015, 0.3364], ["Si", "6c", 0.2345, 0.501, 0.8372], ["O", "6c", 0.0569, 0.8515, 0.28], ["O", "6c", 0.0657, 0.3689, 0.7857], ["O", "6c", 0.0721, 0.3667, 0.2747], ["O", "6c", 0.0735, 0.8663, 0.7739], ["O", "6c", 0.1336, 0.7057, 0.6092], ["O", "6c", 0.1417, 0.7081, 0.1136], ["O", "6c", 0.2057, 0.6379, 0.3937], ["O", "6c", 0.2106, 0.6373, 0.8961]], "relaxed_in": "r²SCAN", "starting_structure": "an ordered model of a disordered alloy, made by putting other elements into a structure from the Materials Project or the Crystallography Open Database and relaxing it with the learned potential PET-OMat"}, "values": {"highest_mode_slope_cm-1_per_GPa": -0.3, "highest_mode_gruneisen_parameter": -0.01, "least_gruneisen_parameter_of_modes_from_50_cm-1": -0.3, "modes": [{"frequency_cm-1": 53, "symmetry": "A2", "allowed_in": "infrared", "gruneisen_parameter": 3.1, "slope_cm-1_per_GPa": 4.1, "kinetic_energy_and_motion": "O 64%, Si 26%"}, {"frequency_cm-1": 61, "symmetry": "E", "allowed_in": "Raman and infrared", "gruneisen_parameter": 2.4, "slope_cm-1_per_GPa": 3.6, "kinetic_energy_and_motion": "O 57%, Ge 23%, Si 19%"}, {"frequency_cm-1": 62, "symmetry": "A2", "allowed_in": "infrared", "gruneisen_parameter": 2.6, "slope_cm-1_per_GPa": 3.9, "kinetic_energy_and_motion": "O 66%, Si 28%"}, {"frequency_cm-1": 70, "symmetry": "E", "allowed_in": "Raman and infrared", "gruneisen_parameter": 2.1, "slope_cm-1_per_GPa": 3.6, "kinetic_energy_and_motion": "O 72%, Si 26%"}, {"frequency_cm-1": 73, "symmetry": "E", "allowed_in": "Raman and infrared", "gruneisen_parameter": 1.8, "slope_cm-1_per_GPa": 3.3, "kinetic_energy_and_motion": "O 70%, Si 25%"}, {"frequency_cm-1": 73, "symmetry": "A1", "allowed_in": "Raman", "gruneisen_parameter": 1.2, "slope_cm-1_per_GPa": 2.2, "kinetic_energy_and_motion": "O 71%"}, {"frequency_cm-1": 74, "symmetry": "A2", "allowed_in": "infrared", "gruneisen_parameter": 2.0, "slope_cm-1_per_GPa": 3.8, "kinetic_energy_and_motion": "O 60%, Si 30%"}, {"frequency_cm-1": 116, "symmetry": "E", "allowed_in": "Raman and infrared", "gruneisen_parameter": 1.5, "slope_cm-1_per_GPa": 4.2, "kinetic_energy_and_motion": "O 60%, Si 25%, Ge 16%"}, {"frequency_cm-1": 116, "symmetry": "A2", "allowed_in": "infrared", "gruneisen_parameter": 1.4, "slope_cm-1_per_GPa": 4.0, "kinetic_energy_and_motion": "O 63%, Si 23%"}, {"frequency_cm-1": 122, "symmetry": "E", "allowed_in": "Raman and infrared", "gruneisen_parameter": 2.8, "slope_cm-1_per_GPa": 8.3, "kinetic_energy_and_motion": "O 74%, Si 21%"}, {"frequency_cm-1": 123, "symmetry": "A2", "allowed_in": "infrared", "gruneisen_parameter": 2.8, "slope_cm-1_per_GPa": 8.6, "kinetic_energy_and_motion": "O 79%"}, {"frequency_cm-1": 126, "symmetry": "E", "allowed_in": "Raman and infrared", "gruneisen_parameter": 1.9, "slope_cm-1_per_GPa": 5.8, "kinetic_energy_and_motion": "O 78%, Si 17%"}, {"frequency_cm-1": 131, "symmetry": "E", "allowed_in": "Raman and infrared", "gruneisen_parameter": 1.7, "slope_cm-1_per_GPa": 5.6, "kinetic_energy_and_motion": "O 87%"}, {"frequency_cm-1": 134, "symmetry": "E", "allowed_in": "Raman and infrared", "gruneisen_parameter": 0.3, "slope_cm-1_per_GPa": 1.1, "kinetic_energy_and_motion": "O 65%, Si 21%"}, {"frequency_cm-1": 137, "symmetry": "A1", "allowed_in": "Raman", "gruneisen_parameter": 0.1, "slope_cm-1_per_GPa": 0.2, "kinetic_energy_and_motion": "O 62%, Si 34%"}, {"frequency_cm-1": 144, "symmetry": "A2", "allowed_in": "infrared", "gruneisen_parameter": 0.2, "slope_cm-1_per_GPa": 0.8, "kinetic_energy_and_motion": "O 83%, Si 17%"}, {"frequency_cm-1": 148, "symmetry": "E", "allowed_in": "Raman and infrared", "gruneisen_parameter": 0.1, "slope_cm-1_per_GPa": 0.2, "kinetic_energy_and_motion": "O 82%, Si 16%"}, {"frequency_cm-1": 153, "symmetry": "A1", "allowed_in": "Raman", "gruneisen_parameter": -0.2, "slope_cm-1_per_GPa": -0.8, "kinetic_energy_and_motion": "O 58%, Ge 33%"}, {"frequency_cm-1": 164, "symmetry": "A2", "allowed_in": "infrared", "gruneisen_parameter": -0.3, "slope_cm-1_per_GPa": -1.1, "kinetic_energy_and_motion": "O 80%"}, {"frequency_cm-1": 168, "symmetry": "E", "allowed_in": "Raman and infrared", "gruneisen_parameter": 0.5, "slope_cm-1_per_GPa": 1.9, "kinetic_energy_and_motion": "O 60%, Si 24%, Ge 17%"}, {"frequency_cm-1": 172, "symmetry": "E", "allowed_in": "Raman and infrared", "gruneisen_parameter": 0.14, "slope_cm-1_per_GPa": 0.6, "kinetic_energy_and_motion": "O 69%, Si 27%"}, {"frequency_cm-1": 174, "symmetry": "A1", "allowed_in": "Raman", "gruneisen_parameter": 0.79, "slope_cm-1_per_GPa": 3.4, "kinetic_energy_and_motion": "O 61%, Si 39%"}, {"frequency_cm-1": 180, "symmetry": "E", "allowed_in": "Raman and infrared", "gruneisen_parameter": 0.06, "slope_cm-1_per_GPa": 0.3, "kinetic_energy_and_motion": "O 67%, Si 29%"}, {"frequency_cm-1": 186, "symmetry": "E", "allowed_in": "Raman and infrared", "gruneisen_parameter": 0.55, "slope_cm-1_per_GPa": 2.5, "kinetic_energy_and_motion": "O 77%, Si 18%"}, {"frequency_cm-1": 187, "symmetry": "A2", "allowed_in": "infrared", "gruneisen_parameter": 0.6, "slope_cm-1_per_GPa": 2.8, "kinetic_energy_and_motion": "O 88%"}, {"frequency_cm-1": 203, "symmetry": "A1", "allowed_in": "Raman", "gruneisen_parameter": -0.17, "slope_cm-1_per_GPa": -0.8, "kinetic_energy_and_motion": "O 77%, Si 22%"}, {"frequency_cm-1": 211, "symmetry": "A1", "allowed_in": "Raman", "gruneisen_parameter": 2.59, "slope_cm-1_per_GPa": 13.5, "kinetic_energy_and_motion": "O 71%, Si 22%"}, {"frequency_cm-1": 216, "symmetry": "E", "allowed_in": "Raman and infrared", "gruneisen_parameter": 0.44, "slope_cm-1_per_GPa": 2.4, "kinetic_energy_and_motion": "O 56%, Ge 29%, Si 16%"}, {"frequency_cm-1": 220, "symmetry": "A1", "allowed_in": "Raman", "gruneisen_parameter": 0.38, "slope_cm-1_per_GPa": 2.1, "kinetic_energy_and_motion": "O 76%, Si 19%"}, {"frequency_cm-1": 228, "symmetry": "E", "allowed_in": "Raman and infrared", "gruneisen_parameter": 0.44, "slope_cm-1_per_GPa": 2.5, "kinetic_energy_and_motion": "O 77%, Si 19%"}, {"frequency_cm-1": 244, "symmetry": "E", "allowed_in": "Raman and infrared", "gruneisen_parameter": 0.21, "slope_cm-1_per_GPa": 1.3, "kinetic_energy_and_motion": "O 64%, Si 32%"}, {"frequency_cm-1": 246, "symmetry": "A2", "allowed_in": "infrared", "gruneisen_parameter": -0.23, "slope_cm-1_per_GPa": -1.4, "kinetic_energy_and_motion": "O 46%, Si 28%, Ge 26%"}, {"frequency_cm-1": 247, "symmetry": "A1", "allowed_in": "Raman", "gruneisen_parameter": 1.26, "slope_cm-1_per_GPa": 7.7, "kinetic_energy_and_motion": "O 80%, Si 18%"}, {"frequency_cm-1": 249, "symmetry": "E", "allowed_in": "Raman and infrared", "gruneisen_parameter": 0.52, "slope_cm-1_per_GPa": 3.2, "kinetic_energy_and_motion": "O 83%"}, {"frequency_cm-1": 264, "symmetry": "A1", "allowed_in": "Raman", "gruneisen_parameter": 0.62, "slope_cm-1_per_GPa": 4.0, "kinetic_energy_and_motion": "O 83%, Si 15%"}, {"frequency_cm-1": 265, "symmetry": "E", "allowed_in": "Raman and infrared", "gruneisen_parameter": 0.25, "slope_cm-1_per_GPa": 1.6, "kinetic_energy_and_motion": "O 69%, Si 19%"}, {"frequency_cm-1": 267, "symmetry": "E", "allowed_in": "Raman and infrared", "gruneisen_parameter": 0.8, "slope_cm-1_per_GPa": 5.3, "kinetic_energy_and_motion": "O 78%, Si 18%"}, {"frequency_cm-1": 267, "symmetry": "A2", "allowed_in": "infrared", "gruneisen_parameter": 0.15, "slope_cm-1_per_GPa": 1.0, "kinetic_energy_and_motion": "O 64%, Ge 22%"}, {"frequency_cm-1": 279, "symmetry": "A2", "allowed_in": "infrared", "gruneisen_parameter": 0.42, "slope_cm-1_per_GPa": 2.9, "kinetic_energy_and_motion": "O 59%, Si 31%"}, {"frequency_cm-1": 288, "symmetry": "E", "allowed_in": "Raman and infrared", "gruneisen_parameter": 0.74, "slope_cm-1_per_GPa": 5.2, "kinetic_energy_and_motion": "O 81%, Si 19%"}, {"frequency_cm-1": 294, "symmetry": "E", "allowed_in": "Raman and infrared", "gruneisen_parameter": 0.32, "slope_cm-1_per_GPa": 2.4, "kinetic_energy_and_motion": "O 64%, Ge 20%, Si 16%"}, {"frequency_cm-1": 300, "symmetry": "E", "allowed_in": "Raman and infrared", "gruneisen_parameter": 0.13, "slope_cm-1_per_GPa": 0.9, "kinetic_energy_and_motion": "O 77%, Si 22%"}, {"frequency_cm-1": 305, "symmetry": "A1", "allowed_in": "Raman", "gruneisen_parameter": 0.59, "slope_cm-1_per_GPa": 4.4, "kinetic_energy_and_motion": "O 89%"}, {"frequency_cm-1": 307, "symmetry": "A2", "allowed_in": "infrared", "gruneisen_parameter": -0.01, "slope_cm-1_per_GPa": -0.1, "kinetic_energy_and_motion": "O 71%, Si 26%"}, {"frequency_cm-1": 308, "symmetry": "E", "allowed_in": "Raman and infrared", "gruneisen_parameter": 0.31, "slope_cm-1_per_GPa": 2.4, "kinetic_energy_and_motion": "O 76%, Si 21%"}, {"frequency_cm-1": 320, "symmetry": "A1", "allowed_in": "Raman", "gruneisen_parameter": 0.52, "slope_cm-1_per_GPa": 4.1, "kinetic_energy_and_motion": "O 85%"}, {"frequency_cm-1": 321, "symmetry": "E", "allowed_in": "Raman and infrared", "gruneisen_parameter": 0.68, "slope_cm-1_per_GPa": 5.4, "kinetic_energy_and_motion": "O 88%"}, {"frequency_cm-1": 337, "symmetry": "E", "allowed_in": "Raman and infrared", "gruneisen_parameter": 0.69, "slope_cm-1_per_GPa": 5.8, "kinetic_energy_and_motion": "O 83%"}, {"frequency_cm-1": 338, "symmetry": "A1", "allowed_in": "Raman", "gruneisen_parameter": 0.17, "slope_cm-1_per_GPa": 1.4, "kinetic_energy_and_motion": "O 58%, Si 38%"}, {"frequency_cm-1": 342, "symmetry": "A1", "allowed_in": "Raman", "gruneisen_parameter": 0.98, "slope_cm-1_per_GPa": 8.2, "kinetic_energy_and_motion": "O 93%"}, {"frequency_cm-1": 344, "symmetry": "E", "allowed_in": "Raman and infrared", "gruneisen_parameter": 0.25, "slope_cm-1_per_GPa": 2.1, "kinetic_energy_and_motion": "O 73%, Si 25%"}, {"frequency_cm-1": 354, "symmetry": "A2", "allowed_in": "infrared", "gruneisen_parameter": -0.05, "slope_cm-1_per_GPa": -0.5, "kinetic_energy_and_motion": "O 76%, Si 21%"}, {"frequency_cm-1": 354, "symmetry": "A1", "allowed_in": "Raman", "gruneisen_parameter": 0.32, "slope_cm-1_per_GPa": 2.8, "kinetic_energy_and_motion": "O 79%, Si 21%"}, {"frequency_cm-1": 358, "symmetry": "E", "allowed_in": "Raman and infrared", "gruneisen_parameter": 0.18, "slope_cm-1_per_GPa": 1.6, "kinetic_energy_and_motion": "O 60%, Si 37%"}, {"frequency_cm-1": 359, "symmetry": "A2", "allowed_in": "infrared", "gruneisen_parameter": 0.07, "slope_cm-1_per_GPa": 0.6, "kinetic_energy_and_motion": "O 68%, Si 32%"}, {"frequency_cm-1": 363, "symmetry": "E", "allowed_in": "Raman and infrared", "gruneisen_parameter": 0.27, "slope_cm-1_per_GPa": 2.4, "kinetic_energy_and_motion": "O 73%, Si 25%"}, {"frequency_cm-1": 370, "symmetry": "A2", "allowed_in": "infrared", "gruneisen_parameter": 0.28, "slope_cm-1_per_GPa": 2.5, "kinetic_energy_and_motion": "O 68%, Si 29%"}, {"frequency_cm-1": 391, "symmetry": "E", "allowed_in": "Raman and infrared", "gruneisen_parameter": 0.33, "slope_cm-1_per_GPa": 3.1, "kinetic_energy_and_motion": "O 82%, Si 16%"}, {"frequency_cm-1": 397, "symmetry": "A1", "allowed_in": "Raman", "gruneisen_parameter": 0.38, "slope_cm-1_per_GPa": 3.7, "kinetic_energy_and_motion": "O 89%"}, {"frequency_cm-1": 401, "symmetry": "E", "allowed_in": "Raman and infrared", "gruneisen_parameter": 0.28, "slope_cm-1_per_GPa": 2.8, "kinetic_energy_and_motion": "O 81%, Si 18%"}, {"frequency_cm-1": 403, "symmetry": "A2", "allowed_in": "infrared", "gruneisen_parameter": 0.3, "slope_cm-1_per_GPa": 3.0, "kinetic_energy_and_motion": "O 74%, Si 25%"}, {"frequency_cm-1": 405, "symmetry": "A2", "allowed_in": "infrared", "gruneisen_parameter": 0.54, "slope_cm-1_per_GPa": 5.4, "kinetic_energy_and_motion": "O 81%, Si 16%"}, {"frequency_cm-1": 414, "symmetry": "E", "allowed_in": "Raman and infrared", "gruneisen_parameter": 0.05, "slope_cm-1_per_GPa": 0.5, "kinetic_energy_and_motion": "O 81%, Si 18%"}, {"frequency_cm-1": 415, "symmetry": "A1", "allowed_in": "Raman", "gruneisen_parameter": 0.35, "slope_cm-1_per_GPa": 3.6, "kinetic_energy_and_motion": "O 92%"}, {"frequency_cm-1": 415, "symmetry": "E", "allowed_in": "Raman and infrared", "gruneisen_parameter": 0.28, "slope_cm-1_per_GPa": 2.9, "kinetic_energy_and_motion": "O 84%"}, {"frequency_cm-1": 422, "symmetry": "A2", "allowed_in": "infrared", "gruneisen_parameter": 0.06, "slope_cm-1_per_GPa": 0.6, "kinetic_energy_and_motion": "O 71%, Si 29%"}, {"frequency_cm-1": 423, "symmetry": "E", "allowed_in": "Raman and infrared", "gruneisen_parameter": 0.24, "slope_cm-1_per_GPa": 2.5, "kinetic_energy_and_motion": "O 75%, Si 23%"}, {"frequency_cm-1": 428, "symmetry": "A2", "allowed_in": "infrared", "gruneisen_parameter": 0.22, "slope_cm-1_per_GPa": 2.4, "kinetic_energy_and_motion": "O 85%"}, {"frequency_cm-1": 430, "symmetry": "E", "allowed_in": "Raman and infrared", "gruneisen_parameter": 0.31, "slope_cm-1_per_GPa": 3.3, "kinetic_energy_and_motion": "O 82%, Si 18%"}, {"frequency_cm-1": 435, "symmetry": "E", "allowed_in": "Raman and infrared", "gruneisen_parameter": 0.11, "slope_cm-1_per_GPa": 1.2, "kinetic_energy_and_motion": "O 83%, Si 15%"}, {"frequency_cm-1": 436, "symmetry": "A1", "allowed_in": "Raman", "gruneisen_parameter": 0.27, "slope_cm-1_per_GPa": 2.9, "kinetic_energy_and_motion": "O 67%, Si 33%"}, {"frequency_cm-1": 442, "symmetry": "E", "allowed_in": "Raman and infrared", "gruneisen_parameter": 0.41, "slope_cm-1_per_GPa": 4.5, "kinetic_energy_and_motion": "O 76%, Si 23%"}, {"frequency_cm-1": 446, "symmetry": "A2", "allowed_in": "infrared", "gruneisen_parameter": 0.19, "slope_cm-1_per_GPa": 2.1, "kinetic_energy_and_motion": "O 85%"}, {"frequency_cm-1": 449, "symmetry": "E", "allowed_in": "Raman and infrared", "gruneisen_parameter": 0.33, "slope_cm-1_per_GPa": 3.6, "kinetic_energy_and_motion": "O 79%, Si 20%"}, {"frequency_cm-1": 451, "symmetry": "E", "allowed_in": "Raman and infrared", "gruneisen_parameter": 0.43, "slope_cm-1_per_GPa": 4.8, "kinetic_energy_and_motion": "O 81%, Si 19%"}, {"frequency_cm-1": 458, "symmetry": "A1", "allowed_in": "Raman", "gruneisen_parameter": 0.78, "slope_cm-1_per_GPa": 8.8, "kinetic_energy_and_motion": "O 95%"}, {"frequency_cm-1": 463, "symmetry": "E", "allowed_in": "Raman and infrared", "gruneisen_parameter": 0.4, "slope_cm-1_per_GPa": 4.6, "kinetic_energy_and_motion": "O 78%, Si 19%"}, {"frequency_cm-1": 474, "symmetry": "A1", "allowed_in": "Raman", "gruneisen_parameter": 0.35, "slope_cm-1_per_GPa": 4.1, "kinetic_energy_and_motion": "O 74%, Si 26%"}, {"frequency_cm-1": 484, "symmetry": "A2", "allowed_in": "infrared", "gruneisen_parameter": 0.74, "slope_cm-1_per_GPa": 8.8, "kinetic_energy_and_motion": "O 75%, Si 22%"}, {"frequency_cm-1": 494, "symmetry": "E", "allowed_in": "Raman and infrared", "gruneisen_parameter": 1.0, "slope_cm-1_per_GPa": 12.1, "kinetic_energy_and_motion": "O 68%, Si 28%"}, {"frequency_cm-1": 500, "symmetry": "A2", "allowed_in": "infrared", "gruneisen_parameter": 1.0, "slope_cm-1_per_GPa": 12.4, "kinetic_energy_and_motion": "O 68%, Si 31%"}, {"frequency_cm-1": 514, "symmetry": "E", "allowed_in": "Raman and infrared", "gruneisen_parameter": 0.7, "slope_cm-1_per_GPa": 8.8, "kinetic_energy_and_motion": "O 66%, Si 31%"}, {"frequency_cm-1": 517, "symmetry": "A1", "allowed_in": "Raman", "gruneisen_parameter": 0.61, "slope_cm-1_per_GPa": 7.8, "kinetic_energy_and_motion": "O 64%, Si 33%"}, {"frequency_cm-1": 555, "symmetry": "E", "allowed_in": "Raman and infrared", "gruneisen_parameter": 0.48, "slope_cm-1_per_GPa": 6.5, "kinetic_energy_and_motion": "O 55%, Si 41%"}, {"frequency_cm-1": 570, "symmetry": "A1", "allowed_in": "Raman", "gruneisen_parameter": 0.59, "slope_cm-1_per_GPa": 8.3, "kinetic_energy_and_motion": "O 55%, Si 35%"}, {"frequency_cm-1": 587, "symmetry": "E", "allowed_in": "Raman and infrared", "gruneisen_parameter": 0.56, "slope_cm-1_per_GPa": 8.1, "kinetic_energy_and_motion": "O 55%, Si 36%"}, {"frequency_cm-1": 617, "symmetry": "E", "allowed_in": "Raman and infrared", "gruneisen_parameter": 0.5, "slope_cm-1_per_GPa": 7.7, "kinetic_energy_and_motion": "Si 48%, O 47%"}, {"frequency_cm-1": 636, "symmetry": "A1", "allowed_in": "Raman", "gruneisen_parameter": 0.44, "slope_cm-1_per_GPa": 6.9, "kinetic_energy_and_motion": "Si 50%, O 49%"}, {"frequency_cm-1": 646, "symmetry": "E", "allowed_in": "Raman and infrared", "gruneisen_parameter": 0.52, "slope_cm-1_per_GPa": 8.2, "kinetic_energy_and_motion": "Si 49%, O 42%"}, {"frequency_cm-1": 654, "symmetry": "A2", "allowed_in": "infrared", "gruneisen_parameter": 0.59, "slope_cm-1_per_GPa": 9.5, "kinetic_energy_and_motion": "Si 45%, O 40%, Ge 16%"}, {"frequency_cm-1": 674, "symmetry": "E", "allowed_in": "Raman and infrared", "gruneisen_parameter": 0.59, "slope_cm-1_per_GPa": 9.8, "kinetic_energy_and_motion": "O 44%, Si 43%"}, {"frequency_cm-1": 674, "symmetry": "A2", "allowed_in": "infrared", "gruneisen_parameter": 0.54, "slope_cm-1_per_GPa": 9.1, "kinetic_energy_and_motion": "Si 43%, O 39%, Ge 18%"}, {"frequency_cm-1": 692, "symmetry": "E", "allowed_in": "Raman and infrared", "gruneisen_parameter": 0.46, "slope_cm-1_per_GPa": 7.8, "kinetic_energy_and_motion": "Si 58%, O 38%"}, {"frequency_cm-1": 693, "symmetry": "A1", "allowed_in": "Raman", "gruneisen_parameter": 0.54, "slope_cm-1_per_GPa": 9.2, "kinetic_energy_and_motion": "Si 55%, O 41%"}, {"frequency_cm-1": 718, "symmetry": "E", "allowed_in": "Raman and infrared", "gruneisen_parameter": 0.47, "slope_cm-1_per_GPa": 8.4, "kinetic_energy_and_motion": "Si 62%, O 34%"}, {"frequency_cm-1": 732, "symmetry": "A1", "allowed_in": "Raman", "gruneisen_parameter": 0.42, "slope_cm-1_per_GPa": 7.5, "kinetic_energy_and_motion": "Si 59%, O 36%"}, {"frequency_cm-1": 738, "symmetry": "A2", "allowed_in": "infrared", "gruneisen_parameter": 0.38, "slope_cm-1_per_GPa": 6.8, "kinetic_energy_and_motion": "Si 72%, O 26%"}, {"frequency_cm-1": 743, "symmetry": "E", "allowed_in": "Raman and infrared", "gruneisen_parameter": 0.44, "slope_cm-1_per_GPa": 8.0, "kinetic_energy_and_motion": "Si 64%, O 32%"}, {"frequency_cm-1": 775, "symmetry": "E", "allowed_in": "Raman and infrared", "gruneisen_parameter": 0.45, "slope_cm-1_per_GPa": 8.6, "kinetic_energy_and_motion": "Si 69%, O 30%; stretches Si–O"}, {"frequency_cm-1": 781, "symmetry": "A2", "allowed_in": "infrared", "gruneisen_parameter": 0.27, "slope_cm-1_per_GPa": 5.2, "kinetic_energy_and_motion": "Si 89%; stretches Si–O"}, {"frequency_cm-1": 788, "symmetry": "A2", "allowed_in": "infrared", "gruneisen_parameter": 0.34, "slope_cm-1_per_GPa": 6.7, "kinetic_energy_and_motion": "Si 86%; stretches Si–O"}, {"frequency_cm-1": 791, "symmetry": "E", "allowed_in": "Raman and infrared", "gruneisen_parameter": 0.42, "slope_cm-1_per_GPa": 8.2, "kinetic_energy_and_motion": "Si 84%, O 16%; stretches Si–O"}, {"frequency_cm-1": 795, "symmetry": "A2", "allowed_in": "infrared", "gruneisen_parameter": 0.48, "slope_cm-1_per_GPa": 9.4, "kinetic_energy_and_motion": "Si 83%, O 17%; stretches Si–O"}, {"frequency_cm-1": 795, "symmetry": "A1", "allowed_in": "Raman", "gruneisen_parameter": 0.37, "slope_cm-1_per_GPa": 7.2, "kinetic_energy_and_motion": "Si 77%, O 22%; stretches Si–O"}, {"frequency_cm-1": 798, "symmetry": "E", "allowed_in": "Raman and infrared", "gruneisen_parameter": 0.41, "slope_cm-1_per_GPa": 8.1, "kinetic_energy_and_motion": "Si 82%, O 18%; stretches Si–O"}, {"frequency_cm-1": 800, "symmetry": "E", "allowed_in": "Raman and infrared", "gruneisen_parameter": 0.41, "slope_cm-1_per_GPa": 8.1, "kinetic_energy_and_motion": "Si 81%, O 19%; stretches Si–O"}, {"frequency_cm-1": 805, "symmetry": "A1", "allowed_in": "Raman", "gruneisen_parameter": 0.42, "slope_cm-1_per_GPa": 8.3, "kinetic_energy_and_motion": "Si 81%, O 19%; stretches Si–O"}, {"frequency_cm-1": 813, "symmetry": "E", "allowed_in": "Raman and infrared", "gruneisen_parameter": 0.42, "slope_cm-1_per_GPa": 8.5, "kinetic_energy_and_motion": "Si 82%, O 18%; stretches Si–O"}, {"frequency_cm-1": 828, "symmetry": "E", "allowed_in": "Raman and infrared", "gruneisen_parameter": 0.49, "slope_cm-1_per_GPa": 10.1, "kinetic_energy_and_motion": "Si 78%, O 21%; stretches Si–O"}, {"frequency_cm-1": 838, "symmetry": "A2", "allowed_in": "infrared", "gruneisen_parameter": 0.46, "slope_cm-1_per_GPa": 9.6, "kinetic_energy_and_motion": "Si 78%, O 22%; stretches Si–O"}, {"frequency_cm-1": 997, "symmetry": "A2", "allowed_in": "infrared", "gruneisen_parameter": 0.0, "slope_cm-1_per_GPa": 0.0, "kinetic_energy_and_motion": "O 75%, Si 23%; stretches Si–O"}, {"frequency_cm-1": 1007, "symmetry": "E", "allowed_in": "Raman and infrared", "gruneisen_parameter": 0.02, "slope_cm-1_per_GPa": 0.6, "kinetic_energy_and_motion": "O 76%, Si 21%; stretches Si–O"}, {"frequency_cm-1": 1009, "symmetry": "E", "allowed_in": "Raman and infrared", "gruneisen_parameter": 0.06, "slope_cm-1_per_GPa": 1.5, "kinetic_energy_and_motion": "O 76%, Si 22%; stretches Si–O"}, {"frequency_cm-1": 1011, "symmetry": "A2", "allowed_in": "infrared", "gruneisen_parameter": 0.08, "slope_cm-1_per_GPa": 1.9, "kinetic_energy_and_motion": "O 76%, Si 22%; stretches Si–O"}, {"frequency_cm-1": 1017, "symmetry": "A1", "allowed_in": "Raman", "gruneisen_parameter": 0.03, "slope_cm-1_per_GPa": 0.7, "kinetic_energy_and_motion": "O 79%, Si 19%; stretches Si–O"}, {"frequency_cm-1": 1020, "symmetry": "E", "allowed_in": "Raman and infrared", "gruneisen_parameter": 0.02, "slope_cm-1_per_GPa": 0.4, "kinetic_energy_and_motion": "O 79%, Si 18%; stretches Si–O"}, {"frequency_cm-1": 1057, "symmetry": "A2", "allowed_in": "infrared", "gruneisen_parameter": 0.04, "slope_cm-1_per_GPa": 1.1, "kinetic_energy_and_motion": "O 75%, Si 25%; stretches Si–O"}, {"frequency_cm-1": 1059, "symmetry": "E", "allowed_in": "Raman and infrared", "gruneisen_parameter": 0.07, "slope_cm-1_per_GPa": 1.8, "kinetic_energy_and_motion": "O 75%, Si 24%; stretches Si–O"}, {"frequency_cm-1": 1060, "symmetry": "E", "allowed_in": "Raman and infrared", "gruneisen_parameter": 0.08, "slope_cm-1_per_GPa": 2.1, "kinetic_energy_and_motion": "O 76%, Si 24%; stretches Si–O"}, {"frequency_cm-1": 1061, "symmetry": "A2", "allowed_in": "infrared", "gruneisen_parameter": 0.08, "slope_cm-1_per_GPa": 2.0, "kinetic_energy_and_motion": "O 76%, Si 24%; stretches Si–O"}, {"frequency_cm-1": 1066, "symmetry": "A2", "allowed_in": "infrared", "gruneisen_parameter": 0.12, "slope_cm-1_per_GPa": 3.1, "kinetic_energy_and_motion": "O 75%, Si 25%; stretches Si–O"}, {"frequency_cm-1": 1067, "symmetry": "E", "allowed_in": "Raman and infrared", "gruneisen_parameter": 0.1, "slope_cm-1_per_GPa": 2.5, "kinetic_energy_and_motion": "O 76%, Si 24%; stretches Si–O"}, {"frequency_cm-1": 1069, "symmetry": "A1", "allowed_in": "Raman", "gruneisen_parameter": 0.08, "slope_cm-1_per_GPa": 2.0, "kinetic_energy_and_motion": "O 77%, Si 23%; stretches Si–O"}, {"frequency_cm-1": 1076, "symmetry": "E", "allowed_in": "Raman and infrared", "gruneisen_parameter": 0.04, "slope_cm-1_per_GPa": 1.1, "kinetic_energy_and_motion": "O 76%, Si 24%; stretches Si–O"}, {"frequency_cm-1": 1078, "symmetry": "A1", "allowed_in": "Raman", "gruneisen_parameter": -0.01, "slope_cm-1_per_GPa": -0.3, "kinetic_energy_and_motion": "O 84%, Si 16%; stretches Si–O"}, {"frequency_cm-1": 1079, "symmetry": "E", "allowed_in": "Raman and infrared", "gruneisen_parameter": 0.05, "slope_cm-1_per_GPa": 1.3, "kinetic_energy_and_motion": "O 77%, Si 23%; stretches Si–O"}, {"frequency_cm-1": 1084, "symmetry": "A2", "allowed_in": "infrared", "gruneisen_parameter": 0.06, "slope_cm-1_per_GPa": 1.5, "kinetic_energy_and_motion": "O 77%, Si 23%; stretches Si–O"}, {"frequency_cm-1": 1089, "symmetry": "A1", "allowed_in": "Raman", "gruneisen_parameter": -0.05, "slope_cm-1_per_GPa": -1.4, "kinetic_energy_and_motion": "O 86%; stretches Si–O"}, {"frequency_cm-1": 1113, "symmetry": "E", "allowed_in": "Raman and infrared", "gruneisen_parameter": -0.07, "slope_cm-1_per_GPa": -2.0, "kinetic_energy_and_motion": "O 82%, Si 17%; stretches Si–O"}, {"frequency_cm-1": 1119, "symmetry": "E", "allowed_in": "Raman and infrared", "gruneisen_parameter": -0.07, "slope_cm-1_per_GPa": -2.0, "kinetic_energy_and_motion": "O 81%, Si 19%; stretches Si–O"}, {"frequency_cm-1": 1126, "symmetry": "A1", "allowed_in": "Raman", "gruneisen_parameter": -0.05, "slope_cm-1_per_GPa": -1.4, "kinetic_energy_and_motion": "O 81%, Si 18%; stretches Si–O"}, {"frequency_cm-1": 1140, "symmetry": "A1", "allowed_in": "Raman", "gruneisen_parameter": -0.1, "slope_cm-1_per_GPa": -2.7, "kinetic_energy_and_motion": "O 87%; stretches Si–O"}, {"frequency_cm-1": 1148, "symmetry": "E", "allowed_in": "Raman and infrared", "gruneisen_parameter": -0.06, "slope_cm-1_per_GPa": -1.7, "kinetic_energy_and_motion": "O 80%, Si 20%; stretches Si–O"}, {"frequency_cm-1": 1150, "symmetry": "E", "allowed_in": "Raman and infrared", "gruneisen_parameter": -0.09, "slope_cm-1_per_GPa": -2.4, "kinetic_energy_and_motion": "O 82%, Si 18%; stretches Si–O"}, {"frequency_cm-1": 1157, "symmetry": "A2", "allowed_in": "infrared", "gruneisen_parameter": -0.07, "slope_cm-1_per_GPa": -2.0, "kinetic_energy_and_motion": "O 79%, Si 20%; stretches Si–O"}, {"frequency_cm-1": 1166, "symmetry": "E", "allowed_in": "Raman and infrared", "gruneisen_parameter": -0.07, "slope_cm-1_per_GPa": -1.9, "kinetic_energy_and_motion": "O 83%, Si 17%; stretches Si–O"}, {"frequency_cm-1": 1171, "symmetry": "A1", "allowed_in": "Raman", "gruneisen_parameter": -0.1, "slope_cm-1_per_GPa": -2.9, "kinetic_energy_and_motion": "O 81%, Si 19%; stretches Si–O"}, {"frequency_cm-1": 1171, "symmetry": "A2", "allowed_in": "infrared", "gruneisen_parameter": -0.06, "slope_cm-1_per_GPa": -1.6, "kinetic_energy_and_motion": "O 79%, Si 21%; stretches Si–O"}, {"frequency_cm-1": 1183, "symmetry": "E", "allowed_in": "Raman and infrared", "gruneisen_parameter": -0.09, "slope_cm-1_per_GPa": -2.6, "kinetic_energy_and_motion": "O 78%, Si 22%; stretches Si–O"}, {"frequency_cm-1": 1188, "symmetry": "A1", "allowed_in": "Raman", "gruneisen_parameter": -0.08, "slope_cm-1_per_GPa": -2.2, "kinetic_energy_and_motion": "O 77%, Si 23%; stretches Si–O"}, {"frequency_cm-1": 1191, "symmetry": "E", "allowed_in": "Raman and infrared", "gruneisen_parameter": -0.08, "slope_cm-1_per_GPa": -2.3, "kinetic_energy_and_motion": "O 77%, Si 22%; stretches Si–O"}, {"frequency_cm-1": 1201, "symmetry": "E", "allowed_in": "Raman and infrared", "gruneisen_parameter": -0.01, "slope_cm-1_per_GPa": -0.3, "kinetic_energy_and_motion": "O 73%, Si 27%; stretches Si–O"}], "bulk_modulus_GPa": 41, "percent_change_of_axes_for_1_percent_of_volume": {"a": 0.37, "c": 0.25}}, "ground_state": {"method": "r²SCAN", "program": "dft", "energy_above_hull_meV_per_atom": 13, "magnetic_order": "none"}, "notes_on_the_results": {"notes": ["A separate calculation of its harmonic spectrum, by frozen waves, found no imaginary mode at its own wavevectors."]}, "run_times": {"this_property": ["r²SCAN relaxation in a fixed cell, 5 runs (72 atoms, 4×4×4 k-mesh): from 47 s (2 steps) to 99 s (5 steps) on 16 vCPUs (AMD EPYC), summing to 5.8 min.", "r²SCAN DFPT Γ-point phonons with their ground state, 3 runs (72 atoms, 18 k-points): 9.8 to 11 min each on 16 vCPUs (AMD EPYC), summing to 31 min.", "Together these used 9.7 vCPU-hours."]}}